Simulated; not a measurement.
{"formula": "Ag5IO6", "space_group": "R-3c", "property": "relaxed structure and ground state", "method": {"name": "vdW-DF2", "program": "VASP 6.6.1", "in_general": "The crystal is relaxed with density functional theory in VASP, a plane-wave PAW code, using vdW-DF2, a nonlocal van der Waals functional, with spin. DFT starts from a learned potential's guess (PET-MAD or PET-OMat) where that lies near the starting structure, and from the starting structure too where the guess goes far. A few collinear magnetic orders are tried wherever a moment survives, and the relaxation keeps the starting symmetry unless such an order lowers it. All this is at 0 K, for perfectly ordered crystals, without zero-point energy, spin–orbit coupling or a Hubbard U. VASP gives the energies, forces and stresses, and our own optimiser moves the atoms and the cell, with the stress corrected for the finite cutoff."}, "structure": {"cell": {"a": 6.181, "c": 33.5}, "sites": [["Ag", "12c", 0, 0, 0.1503], ["Ag", "18e", 0.295, 0, 0.25], ["I", "6b", 0, 0, 0], ["O", "36f", 0.0567, 0.288, 0.4664]], "relaxed_in": "vdW-DF2", "starting_structure": "a measured one from the Crystallography Open Database", "before_relaxation": {"space_group": "R-3c", "cell": {"a": 5.937, "c": 32.147}, "sites": [["Ag", "12c", 0, 0, 0.1555], ["Ag", "18e", 0.3046, 0, 0.25], ["I", "6b", 0, 0, 0], ["O", "36f", 0.033, 0.2779, 0.4659]]}}, "values": {"volume_Å3_per_atom": 15.39, "density_g_per_cm3": 6.85, "formation_energy_eV_per_atom": -0.319, "band_gap_eV": 0.0, "magnetic_order": "none"}, "measured": ["Measured at an unlisted temperature: a = 5.937 Å and c = 32.147 Å (Kovalevskiy and Jansen, Zeitschrift für anorganische und allgemeine Chemie, 2006; COD 1509923). The relaxed volume is 12.9% larger. In the measured cell, the relaxed fractional coordinates put every atom within 0.17 Å of its measured place."], "notes_on_the_results": {"notes": ["Relaxed Ag₅IO₆: space group R-3c, 24 atoms in the primitive cell, 15.39 Å³ per atom, 6.85 g/cm³", "Neighbours: Ag1 has 6 O (3 at 2.63 and 3 at 2.68 Å) and 3 Ag at 3.13 Å. Ag2 has 6 O (2 at 2.25 and 4 at 2.92 Å, the nearest two 163° apart) and 4 Ag (2 at 3.13 and 2 at 3.16 Å). I has 6 O at 1.98 Å [IO₆ octahedron]. O has 1 I at 1.98 Å and 5 Ag (1 at 2.25 and 4 at 2.63 to 2.92 Å).", "DFT ends in this structure both from the starting structure and from a learned potential's guess.", "Formation energy: −0.319 eV per atom, from fcc Ag (space group Fm-3m), solid I₂ (space group Cmce) and O₂ molecules.", "Magnetism: no moments. No lower state came from starting with parallel or opposed spins.", "Band gap (vdW-DF2): none, or under 0.05 eV, as the valence and conduction bands touch or nearly do. The density of states at the Fermi level, averaged over about 0.1 eV, is 0.07 per eV per atom."]}, "run_times": {"this_calculation": ["VASP, vdW-DF2 single point, 11 runs: from 79 s (24 atoms, 49 k-points, light settings) to 11 min (48 atoms, 25 k-points, spin-polarised, light settings) on 32 vCPUs, summing to 34 min.", "The learned potential PET-OMat, finite-difference Hessian to precondition DFT's relaxation, 2 runs (24 atoms): 9 to 13 s each on 4 vCPUs.", "VASP, vdW-DF2 relaxation, 2 runs (24 atoms): 7.8 min (64 k-points, 5 steps) and 11 min (32 k-points, 7 steps) on 32 vCPUs.", "VASP, vdW-DF2 single point with band energies (24 atoms, 196 k-points, bands at 237 k-points): 21 min on 32 vCPUs (AMD EPYC).", "Together these used 40 vCPU-hours."]}}